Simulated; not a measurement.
{"formula": "Ba8AuGa2", "space_group": "C2/m", "property": "Bader charges", "method": {"name": "r²SCAN, with Bader's analysis of the density", "program": "our DFT code", "known_error": "In our tests on over 100 crystals, our DFT code's and VASP's mean charges of an element differed by 0.01 e in the median, and by about 0.3 e at most, in perchlorates, where our DFT code's match a calculation with all the electrons."}, "notes": ["Sites are numbered by element in the order of the structure's list, and are given only where an element's atoms differ by 0.05 e or more.", "A Bader charge is not an oxidation state: in a salt it's usually smaller, and in an alloy it also counts how the atoms share the space.", "Our own script averages the atoms' charges, and gives any maximum of the density on a bond between two like atoms of a non-metal or metalloid to those atoms.", "The values leave out spin–orbit coupling."], "caution": "Some of these results are doubtful; see the notes after them.", "values": {"mean_charges_e": null}, "structure": {"cell": {"a": 21.399, "b": 5.683, "c": 8.053, "beta": 102.49}, "sites": [["Ba", "4i", 0.0935, 0, 0.429], ["Ba", "4i", 0.1646, 0, 0.9662], ["Ba", "4i", 0.2862, 0, 0.6773], ["Ba", "4i", 0.4576, 0, 0.1944], ["Au", "2a", 0, 0, 0], ["Ga", "4i", 0.308, 0, 0.276]], "relaxed_in": "r²SCAN", "starting_structure": "a calculated one from the Alexandria database"}, "ground_state": {"method": "r²SCAN", "program": "our DFT code", "energy_above_hull_meV_per_atom": 24, "magnetic_order": "none", "kind_of_order_is_decided_in_this_method": false}, "notes_on_the_results": {"notes": ["A run for this analysis departs from the ground state's: a moment differs by 0.43 μB. So one of the two isn't converged, or they are in different states. For that reason its figures, which follow, don't count as the crystal's values.", "Bader charges, in e, as each element's mean: Ba +0.78, Au −2.02 and Ga −2.10.", "Where an element's atoms differ, their charges by site are: Ba1 +0.72, Ba2 +0.90, Ba3 +0.76 and Ba4 +0.72.", "The atoms' regions have mean volumes, in Å³, of: Ba 39.7, Au 54.8 and Ga 52.7.", "The remaining notes are on the crystal's structure and ground state.", "The magnetic order is undecided, since the lowest states are too close to rank with confidence. No moments are counted, by the atomic spheres and the net moment, but the run that gives the ground state's energy is spin-polarised, which the real crystal may not be. Its spin density's absolute value adds up to 0.19 μB per atom. Other results here may be for a state without spin.", "In its magnetic order, a distortion shifts atoms by up to 0.01 Å, which is averaged out in the structure that is given."]}, "run_times": {"this_property": ["Our DFT code, r²SCAN single point with Bader charges (11 atoms, 200 k-points, spin-polarised): 13 min on 16 vCPUs (AMD EPYC)."]}}